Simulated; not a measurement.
{"material": "Cu₃Au(111) on Ta-ended Ta₂B(001) (CuAl₂ structure)", "family": "metal films on borides", "design": {"metal": "Cu3Au(111)", "substrate": "Ta2B(001):Ta"}, "interface": "Cu₃Au(111) on Ta-ended Ta₂B(001) (CuAl₂ structure)", "metal_structure": "L1₂", "model": "A clean film on a clean face, at 0 K. It is strained to a common cell with at least six of its atoms to a layer, and never to a smaller one or a multiple of that, even where the two lattices match, so it usually meets the face at many different sites. The work of adhesion is the work to part them, or twice the metal's surface energy if that is less. The contact angle follows from it by the Young–Dupré equation.", "method": "r²SCAN+rVV10 with PAW at 450 eV, in the DFT code. The learned potential PET-MAD searched for the face's reconstruction and the film's placing, and DFT relaxed the lowest that it found, with the ceramic's lower half held and the film's outer layers rigid. There is no dipole correction. Each material's crystal and surface energy, and an insulator's band edges, were calculated once beforehand, and aren't among this design's timed runs.", "check_against_measurements": {"summary": "The work of adhesion was compared with published wetting, mostly read at second hand (Samsonov 1973, Passerone 2006 and 2007, and others). Nearly all is of liquid drops, whose works were divided by 0.78, the median ratio of the liquids' measured tensions to the calculated surface energies. On 18 pairs, changes were 1.21 J/m² off, against 1.36 for predicting none. All 18 were calculated to wet fully, though 13 were measured at over 90°, perhaps on oxidised faces. Each value is then twice the metal's surface energy, whatever the substrate. With one disputed pair, Cu on TiB₂, the method is no better than predicting no change. The height is unchecked. Those pairs are all on TiB₂, ZrB₂ and HfB₂, so the other borides are unchecked, as are films of Sb, Bi and compounds.", "properties": {"work of adhesion": {"bar": "missed, with an error in a change of 1.21 J/m² where at most 0.45 was allowed, and 55% of signs right where 80% were needed", "least_change_taken_as_resolved": "1.3 J/m²"}}}, "warnings": ["This face's ending names its highest atoms, or an ionic crystal's highest cation, which needn't make up its whole outer plane.", "To fit the cell, the film is strained by over 7% in one direction, far more than a thick film would hold. The work to part is that strained film's, while the metal's surface energy, which sets the contact angle and caps the work of adhesion, is the unstrained one.", "The film is perfectly ordered, and none of its elements is let gather at a face. Its contact angle is only formal."], "caution": "Some of these results are doubtful; see the notes after them.", "work_of_adhesion_J_per_m2": 3.26, "work_to_part_J_per_m2": 4.03, "work_to_part_before_sides_relax_J_per_m2": 4.44, "work_to_part_by_PET_MAD_J_per_m2": 3.42, "given_back_as_sides_relax_J_per_m2": {"film": 0.38, "ceramic": 0.04}, "contact_angle_degrees": 0, "metal_surface_energy_J_per_m2": 1.63, "ceramic_surface_energy_mean_of_both_faces_J_per_m2": 3.34, "first_layer_above_highest_ceramic_atom_angstrom": 2.14, "first_layer_to_nearest_ceramic_atom": {"Au–Ta": {"least_angstrom": 2.73, "mean_angstrom": 2.76, "film_atoms": 4, "film_atoms_near_the_least": 4, "near_means_within_angstrom": 0.35}, "Au–B": {"least_angstrom": 3.32, "mean_angstrom": 3.68, "film_atoms": 4, "film_atoms_near_the_least": 2, "near_means_within_angstrom": 0.35}, "Cu–Ta": {"least_angstrom": 2.55, "mean_angstrom": 2.66, "film_atoms": 12, "film_atoms_near_the_least": 12, "near_means_within_angstrom": 0.35}, "Cu–B": {"least_angstrom": 3.15, "mean_angstrom": 3.8, "film_atoms": 12, "film_atoms_near_the_least": 2, "near_means_within_angstrom": 0.35}}, "in_the_top_angstrom_of_a_cell_of_the_bare_face": "4 Ta", "area_angstrom2": 100.1, "film_principal_strains": [0.099, -0.0483], "angle_as_laid_between_film_shortest_in_plane_bond_and_face_shortest_repeat_degrees": 0.0, "k_mesh": [5, 2, 1], "crystals": ["Ta₂B is indexed in I4/mcm, with a = 5.775 Å, c = 4.853 Å, as DFT relaxed it. It started from the Crystallography Open Database's entry 1511330, which PET-MAD relaxed first.", "Cu₃Au is indexed in Pm-3m, with a = 3.716 Å, as DFT relaxed it. It started from the Crystallography Open Database's entry 9013496, which PET-MAD relaxed first."], "structure_relaxed_by_PET_MAD": {"cell_angstrom": [[5.775, 0.0, 0.0], [0.0, 17.326, 0.0], [0.0, 0.0, 27.612]], "elements": ["Ta", "Ta", "Ta", "Ta", "Ta", "Ta", "Ta", "Ta", "Ta", "Ta", "Ta", "Ta", "B", "B", "B", "B", "B", "B", "Ta", "Ta", "Ta", "Ta", "Ta", "Ta", "Ta", "Ta", "Ta", "Ta", "Ta", "Ta", "B", "B", "B", "B", "B", "B", "Ta", "Ta", "Ta", "Ta", "Ta", "Ta", "Ta", "Ta", "Ta", "Ta", "Ta", "Ta", "B", "B", "B", "B", "B", "B", "Ta", "Ta", "Ta", "Ta", "Ta", "Ta", "Ta", "Ta", "Ta", "Ta", "Ta", "Ta", "B", "B", "B", "B", "B", "B", "Cu", "Cu", "Cu", "Cu", "Cu", "Cu", "Cu", "Cu", "Cu", "Cu", "Cu", "Cu", "Au", "Au", "Au", "Au", "Cu", "Cu", "Cu", "Cu", "Cu", "Cu", "Cu", "Cu", "Cu", "Cu", "Cu", "Cu", "Au", "Au", "Au", "Au", "Cu", "Cu", "Cu", "Cu", "Cu", "Cu", "Cu", "Cu", "Cu", "Cu", "Cu", "Cu", "Au", "Au", "Au", "Au", "Cu", "Cu", "Cu", "Cu", "Cu", "Cu", "Cu", "Cu", "Cu", "Cu", "Cu", "Cu", "Au", "Au", "Au", "Au"], "positions_angstrom": [[4.766, 15.474, 13.463], [4.881, 3.89, 13.468], [4.712, 9.619, 13.436], [0.918, 13.486, 13.465], [1.008, 1.863, 13.422], [0.999, 7.651, 13.431], [1.866, 16.376, 13.429], [1.953, 4.8, 13.464], [1.839, 10.527, 13.472], [3.815, 12.527, 13.565], [3.905, 0.974, 13.455], [3.942, 6.765, 13.43], [2.864, 14.433, 12.244], [2.928, 2.89, 12.248], [2.87, 8.65, 12.225], [-0.003, 17.328, 12.2], [0.04, 5.764, 12.206], [-0.041, 11.557, 12.266], [1.895, 12.519, 11.051], [1.935, 0.968, 11.009], [1.938, 6.735, 11.012], [4.775, 13.455, 11.06], [4.819, 1.925, 11.019], [4.814, 7.698, 11.009], [3.846, 16.351, 11.021], [3.879, 4.801, 11.031], [3.832, 10.591, 11.028], [0.95, 15.393, 11.019], [0.998, 3.851, 11.03], [0.954, 9.639, 11.028], [-0.001, -0.003, 9.86], [0.013, 5.769, 9.859], [-0.013, 11.554, 9.849], [2.879, 14.428, 9.86], [2.901, 2.888, 9.851], [2.883, 8.666, 9.851], [4.812, 15.401, 8.572], [4.812, 3.85, 8.572], [4.812, 9.626, 8.572], [0.963, 13.475, 8.572], [0.963, 1.925, 8.572], [0.963, 7.7, 8.572], [1.925, 16.363, 8.572], [1.925, 4.812, 8.572], [1.925, 10.588, 8.572], [3.85, 12.513, 8.572], [3.85, 0.963, 8.572], [3.85, 6.738, 8.572], [2.888, 14.438, 7.351], [2.888, 2.888, 7.351], [2.888, 8.663, 7.351], [5.775, 17.325, 7.35], [5.775, 5.775, 7.35], [5.775, 11.55, 7.35], [1.92, 12.518, 6.147], [1.92, 0.968, 6.147], [1.92, 6.743, 6.147], [4.807, 13.47, 6.148], [4.807, 1.92, 6.148], [4.807, 7.695, 6.148], [3.855, 16.358, 6.148], [3.855, 4.808, 6.148], [3.855, 10.583, 6.148], [0.967, 15.405, 6.148], [0.967, 3.854, 6.148], [0.967, 9.63, 6.148], [5.775, 17.325, 5.5], [5.775, 5.774, 5.5], [5.775, 11.55, 5.5], [2.887, 14.438, 5.5], [2.887, 2.888, 5.5], [2.887, 8.663, 5.5], [9.864, 16.99, 15.766], [7.523, 29.813, 15.659], [10.054, 25.76, 15.731], [6.686, 21.559, 15.826], [8.555, 19.992, 15.326], [6.254, 33.028, 15.646], [8.774, 27.786, 15.827], [5.62, 23.767, 15.678], [7.554, 17.81, 15.73], [10.937, 30.917, 15.736], [6.888, 26.216, 15.72], [9.861, 21.956, 15.814], [5.313, 19.38, 15.718], [8.643, 32.064, 15.524], [5.493, 28.382, 15.628], [8.192, 23.924, 15.697], [7.0, 19.056, 17.836], [10.013, 32.046, 17.821], [7.078, 27.72, 17.807], [9.84, 23.394, 17.866], [5.443, 21.054, 17.906], [8.415, 16.673, 17.862], [5.655, 29.765, 17.907], [8.464, 25.539, 17.791], [9.734, 18.866, 17.801], [7.033, 31.881, 17.764], [10.05, 27.62, 17.918], [7.008, 23.257, 17.893], [8.456, 21.148, 17.824], [5.665, 16.878, 17.841], [8.669, 29.838, 17.855], [5.66, 25.456, 17.885], [9.932, 20.567, 19.967], [7.045, 33.561, 19.967], [9.932, 29.23, 19.967], [7.045, 24.898, 19.967], [5.601, 18.401, 19.967], [8.488, 31.395, 19.967], [5.601, 27.064, 19.967], [8.488, 22.732, 19.967], [7.045, 20.567, 19.967], [9.932, 33.561, 19.967], [7.045, 29.23, 19.967], [9.932, 24.898, 19.967], [8.488, 18.401, 19.967], [5.601, 31.395, 19.967], [8.488, 27.064, 19.967], [5.601, 22.732, 19.967], [9.932, 17.679, 22.112], [7.045, 30.673, 22.112], [9.932, 26.342, 22.112], [7.045, 22.011, 22.112], [8.488, 19.845, 22.112], [5.601, 32.839, 22.112], [8.488, 28.508, 22.112], [5.601, 24.176, 22.112], [7.045, 17.679, 22.112], [9.932, 30.673, 22.112], [7.045, 26.342, 22.112], [9.932, 22.011, 22.112], [5.601, 19.845, 22.112], [8.488, 32.839, 22.112], [5.601, 28.508, 22.112], [8.488, 24.176, 22.112]]}, "structure_relaxed_by_DFT": {"cell_angstrom": [[5.775, 0.0, 0.0], [0.0, 17.326, 0.0], [0.0, 0.0, 27.612]], "elements": ["Ta", "Ta", "Ta", "Ta", "Ta", "Ta", "Ta", "Ta", "Ta", "Ta", "Ta", "Ta", "B", "B", "B", "B", "B", "B", "Ta", "Ta", "Ta", "Ta", "Ta", "Ta", "Ta", "Ta", "Ta", "Ta", "Ta", "Ta", "B", "B", "B", "B", "B", "B", "Ta", "Ta", "Ta", "Ta", "Ta", "Ta", "Ta", "Ta", "Ta", "Ta", "Ta", "Ta", "B", "B", "B", "B", "B", "B", "Ta", "Ta", "Ta", "Ta", "Ta", "Ta", "Ta", "Ta", "Ta", "Ta", "Ta", "Ta", "B", "B", "B", "B", "B", "B", "Cu", "Cu", "Cu", "Cu", "Cu", "Cu", "Cu", "Cu", "Cu", "Cu", "Cu", "Cu", "Au", "Au", "Au", "Au", "Cu", "Cu", "Cu", "Cu", "Cu", "Cu", "Cu", "Cu", "Cu", "Cu", "Cu", "Cu", "Au", "Au", "Au", "Au", "Cu", "Cu", "Cu", "Cu", "Cu", "Cu", "Cu", "Cu", "Cu", "Cu", "Cu", "Cu", "Au", "Au", "Au", "Au", "Cu", "Cu", "Cu", "Cu", "Cu", "Cu", "Cu", "Cu", "Cu", "Cu", "Cu", "Cu", "Au", "Au", "Au", "Au"], "positions_angstrom": [[4.768, 15.42, 13.398], [4.863, 3.847, 13.401], [4.776, 9.6, 13.373], [0.936, 13.514, 13.395], [1.016, 1.897, 13.369], [0.989, 7.66, 13.374], [1.924, 16.37, 13.379], [1.981, 4.795, 13.405], [1.847, 10.564, 13.416], [3.798, 12.516, 13.488], [3.865, 0.985, 13.392], [3.923, 6.741, 13.38], [2.869, 14.435, 12.192], [2.92, 2.891, 12.194], [2.88, 8.653, 12.23], [0.003, 17.328, 12.234], [0.037, 5.756, 12.214], [-0.035, 11.562, 12.236], [1.912, 12.505, 10.996], [1.94, 0.952, 10.964], [1.947, 6.725, 10.974], [4.796, 13.474, 11.006], [4.836, 1.928, 10.976], [4.826, 7.705, 10.964], [3.845, 16.37, 10.974], [3.869, 4.814, 10.981], [3.83, 10.599, 10.985], [0.943, 15.395, 10.976], [0.98, 3.842, 10.981], [0.949, 9.622, 10.978], [0.002, -0.002, 9.792], [0.013, 5.771, 9.808], [-0.012, 11.553, 9.813], [2.879, 14.434, 9.832], [2.901, 2.888, 9.817], [2.888, 8.666, 9.806], [4.812, 15.401, 8.572], [4.812, 3.85, 8.572], [4.812, 9.626, 8.572], [0.963, 13.475, 8.572], [0.963, 1.925, 8.572], [0.963, 7.7, 8.572], [1.925, 16.363, 8.572], [1.925, 4.812, 8.572], [1.925, 10.588, 8.572], [3.85, 12.513, 8.572], [3.85, 0.963, 8.572], [3.85, 6.738, 8.572], [2.888, 14.438, 7.351], [2.888, 2.888, 7.351], [2.888, 8.663, 7.351], [5.775, 17.325, 7.35], [5.775, 5.775, 7.35], [5.775, 11.55, 7.35], [1.92, 12.518, 6.147], [1.92, 0.968, 6.147], [1.92, 6.743, 6.147], [4.807, 13.47, 6.148], [4.807, 1.92, 6.148], [4.807, 7.695, 6.148], [3.855, 16.358, 6.148], [3.855, 4.808, 6.148], [3.855, 10.583, 6.148], [0.967, 15.405, 6.148], [0.967, 3.854, 6.148], [0.967, 9.63, 6.148], [5.775, 17.325, 5.5], [5.775, 5.774, 5.5], [5.775, 11.55, 5.5], [2.887, 14.438, 5.5], [2.887, 2.888, 5.5], [2.887, 8.663, 5.5], [9.856, 16.97, 15.674], [7.475, 29.772, 15.585], [10.038, 25.757, 15.662], [6.669, 21.549, 15.738], [8.55, 19.977, 15.335], [6.265, 33.052, 15.555], [8.731, 27.76, 15.778], [5.607, 23.768, 15.619], [7.545, 17.814, 15.664], [10.961, 30.953, 15.656], [6.812, 26.247, 15.632], [9.819, 21.984, 15.703], [5.315, 19.356, 15.66], [8.633, 32.026, 15.5], [5.403, 28.406, 15.588], [8.167, 23.952, 15.644], [6.992, 19.07, 17.768], [9.998, 32.048, 17.756], [7.037, 27.726, 17.732], [9.826, 23.406, 17.778], [5.43, 21.09, 17.814], [8.413, 16.685, 17.77], [5.653, 29.802, 17.821], [8.446, 25.566, 17.707], [9.742, 18.886, 17.738], [7.03, 31.904, 17.694], [10.054, 27.63, 17.848], [7.0, 23.266, 17.814], [8.451, 21.166, 17.745], [5.658, 16.879, 17.749], [8.648, 29.834, 17.775], [5.649, 25.453, 17.81], [9.927, 20.575, 19.869], [7.039, 33.569, 19.869], [9.927, 29.238, 19.869], [7.039, 24.906, 19.869], [5.596, 18.409, 19.869], [8.483, 31.403, 19.869], [5.596, 27.072, 19.869], [8.483, 22.741, 19.869], [7.04, 20.575, 19.869], [9.927, 33.569, 19.869], [7.04, 29.238, 19.869], [9.927, 24.906, 19.869], [8.483, 18.409, 19.869], [5.596, 31.403, 19.869], [8.483, 27.072, 19.869], [5.596, 22.741, 19.869], [9.927, 17.687, 22.014], [7.039, 30.682, 22.014], [9.927, 26.35, 22.014], [7.039, 22.019, 22.014], [8.483, 19.853, 22.014], [5.596, 32.847, 22.014], [8.483, 28.516, 22.014], [5.596, 24.184, 22.014], [7.039, 17.687, 22.014], [9.927, 30.682, 22.014], [7.039, 26.35, 22.014], [9.927, 22.019, 22.014], [5.596, 19.853, 22.014], [8.483, 32.847, 22.014], [5.596, 28.516, 22.014], [8.483, 24.184, 22.014]]}, "work_of_adhesion_is_capped": "The calculated work to part is larger than the metal's own work of cohesion, so the work of adhesion is the latter. The work to part is the interface's, and a margin of under about 0.1 J/m² doesn't settle which would break first.", "notes_on_the_results": {"warnings": ["The first layer's atoms have moved sideways against one another by 0.5 Å in rms, so that layer has turned or rearranged under the rest of the film, and the results are for that structure. In PET-MAD this placing takes 3.42 J/m² to part, against a median of 3.40 for all 16."]}, "run_times": ["search of a film's placings with PET-MAD (136 atoms): 87 s on 16 vCPUs (Intel Xeon).", "r²SCAN+rVV10 relaxation of a slab, 5 runs (64 to 136 atoms): 132 to 1,385 s each on 16 vCPUs (Intel Xeon)."]}